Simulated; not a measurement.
{"formula": "Ba5(PO4)3Cl", "space_group": "P6_3/m", "property": "electronic permittivity and Born charges", "method": {"name": "HSE06 perturbation theory, with the ions held, on the structure from r²SCAN", "program": "dft", "known_error": "In our tests of HSE06 on 19 crystals without moments, the electronic permittivity was typically 2% from the measured one, and at worst 35% too low."}, "notes": ["The indices and the reflectance, at normal incidence, hold well below the gap and above the vibrations, and the polarisability is by Clausius and Mossotti's relation.", "Tensors have x along a and y in the plane of a and b, and a Born tensor is that of the atom at its site's listed position, with a row for each direction of the field. An element's sites are numbered in the structure's order.", "The structure's stability wasn't tested in HSE06.", "The remaining notes are on the crystal's structure and ground state.", "The gap in r²SCAN is typically 20 to 30% too narrow, by our tests."], "structure": {"cell": {"a": 10.303, "c": 7.664}, "sites": [["Ba", "4f", "1/3", "2/3", 0.0009], ["Ba", "6h", 0.0148, 0.2607, 0.25], ["P", "6h", 0.4073, 0.3709, 0.25], ["O", "6h", 0.1353, 0.6579, 0.25], ["O", "6h", 0.537, 0.1181, 0.25], ["O", "12i", 0.0868, 0.3567, 0.5863], ["Cl", "2b", 0, 0, 0]], "relaxed_in": "r²SCAN", "starting_structure": "a measured one from the Crystallography Open Database"}, "values": {"electronic_permittivity": 2.86, "refractive_index": 1.69, "principal_refractive_indices": [1.691, 1.691, 1.691], "birefringence": 0.0, "reflectance_below_the_gap": 0.066, "electronic_polarisability_Å3_per_formula_unit": 32.2, "electronic_permittivity_tensor": [[2.86, 0, 0], [0, 2.86, 0], [0, 0, 2.86]], "born_charges_e": [{"site": "Ba1", "mean": 2.67, "tensor": [[2.62, -0.04, 0], [0.04, 2.62, 0], [0, 0, 2.78]]}, {"site": "Ba2", "mean": 2.72, "tensor": [[2.78, -0.02, 0], [-0.04, 2.56, 0], [0, 0, 2.82]]}, {"site": "P", "mean": 3.37, "tensor": [[3.59, -0.1, 0], [-0.18, 3.36, 0], [0, 0, 3.16]]}, {"site": "O1", "mean": -1.89, "tensor": [[-2.67, -0.44, 0], [-0.46, -1.58, 0], [0, 0, -1.42]]}, {"site": "O2", "mean": -1.89, "tensor": [[-2.44, 0.29, 0], [0.34, -1.86, 0], [0, 0, -1.37]]}, {"site": "O3", "mean": -1.83, "tensor": [[-1.65, 0.15, 0.36], [0.17, -1.57, -0.31], [0.34, -0.28, -2.27]]}, {"site": "Cl", "mean": -1.29, "tensor": [[-1.2, 0.03, 0], [-0.03, -1.2, 0], [0, 0, -1.47]]}]}, "measured": ["The measured refractive index is 1.694, for visible light polarised along c, on a synthetic sample (quoted by Fleischer et al., U.S. Geological Survey Bulletin 1627, 1984).", "The measured refractive index is 1.696, for visible light polarised in the basal plane, on a synthetic sample (quoted by Fleischer et al., U.S. Geological Survey Bulletin 1627, 1984).", "An index that is measured with visible or near-infrared light lies above its long-wavelength limit, and the more so the nearer the light is to the gap.", "Measured: refractive index 1.694 (alforsite, at 589 nm, along c, natural mineral, about 20% of Ba replaced by Ca and Sr).", "Measured: refractive index 1.699 (at 589 nm, along c).", "Measured: refractive index 1.696 (alforsite, apatite type, at 589 nm, in the basal plane, synthetic)."], "ground_state": {"method": "r²SCAN", "program": "dft", "energy_above_hull_meV_per_atom": 0, "magnetic_order": "none"}, "run_times": {"this_property": ["HSE06 single point (42 atoms, 2×2×2 k-mesh): 22 s on 16 vCPUs (Intel Xeon).", "HSE06 DFPT permittivity and Born charges with their ground state (42 atoms, 2×2×2 k-mesh, further k-points of its own for the field's response): 74 s on 32 vCPUs (Intel Xeon).", "Together these used 45 vCPU-minutes."]}}